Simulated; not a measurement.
{"formula": "La3Ag4Ga4", "space_group": "Immm", "property": "relaxed structure and formation energy", "method": {"name": "r²SCAN", "program": "dft", "known_error": "On alloys and other crystals with few anions or none in our tests, it missed measured formation enthalpies by 0.05 eV per atom and volumes by 1.5% on average. Its competing phases and elements may have used any of our builds. Put on one zero, their energies agreed within 0.13 meV per atom in nine of ten, but about one magnetic run in fifty ended in another state."}, "notes": ["A learned potential took the relaxation's first steps, and DFT finished it. No distortion of lower symmetry was looked for, except any that an order of spins or orbitals brings, so the crystal may be unstable against one.", "The hull is built from a list of measured and predicted phases of these elements, in the same method. Most of those were relaxed by a learned potential and then loosely by DFT, which in a few left the potential's cell as it was.", "In our tests the cohesive energies of 22 transition metals missed by 0.4 eV per atom on average, and a compound carries its elements' errors in proportion.", "The states at the Fermi level are averaged over about 0.1 eV.", "A label such as La1 counts that element's sites, in the structure's order.", "The formation energy is relative to double hcp La, fcc Ag and α-Ga.", "Our list of phases has no other structure of this formula, so none was compared."], "values": {"formation_energy_eV_per_atom": -0.48, "energy_above_hull_meV_per_atom": 74, "cohesive_energy_eV_per_atom": 3.63, "band_gap_eV": 0.0, "states_at_fermi_level_per_eV_per_atom": 0.69, "unenhanced_sommerfeld_coefficient_mJ_per_K2_per_mol_of_atoms": 1.63, "density_g_per_cm3": 7.42, "volume_Å3_per_atom": 22.94, "magnetic_order": "none", "dimensions_of_bonding": 3, "is_polar": false, "nearest_neighbours_Å": {"Ga–Ga": 2.6, "Ag–Ga": 2.62, "La–Ag": 3.29, "La–Ga": 3.29}, "neighbours": {"La1": "4 Ag at 3.29 Å and 8 Ga at 3.32 Å", "La2": "6 Ga (4 at 3.29 and 2 at 3.38 Å) and 8 Ag (2 at 3.36, 4 at 3.37 and 2 at 3.69 Å)", "Ag1": "4 Ga (2 at 2.63 and 2 at 2.73 Å), 4 Ag at 3.07 Å and 4 La (2 at 3.36 and 2 at 3.69 Å)", "Ag2": "3 Ga (1 at 2.62 and 2 at 2.63 Å) and 6 La (2 at 3.29 and 4 at 3.37 Å)", "Ga1": "1 Ga at 2.60 Å, 2 Ag at 2.63 Å and 6 La (4 at 3.32 and 2 at 3.38 Å)", "Ga2": "5 Ag (1 at 2.62, 2 at 2.63 and 2 at 2.73 Å) and 4 La at 3.29 Å"}, "lowest_mixture_of_other_formulas": [{"formula": "LaGa2", "space_group": "P6/mmm", "share_of_atoms": 0.545, "formation_energy_eV_per_atom": -0.819, "structure_is_from": "the Materials Project"}, {"formula": "La14Ag51", "space_group": "P-6", "share_of_atoms": 0.422, "formation_energy_eV_per_atom": -0.253, "structure_is_from": "the Materials Project"}, {"formula": "Ag", "share_of_atoms": 0.033}], "energy_above_that_mixture_meV_per_atom": 74}, "structure": {"cell": {"a": 4.052, "b": 4.587, "c": 27.16}, "sites": [["La", "2a", 0, 0, 0], ["La", "4j", 0.5, 0, 0.3525], ["Ag", "4i", 0, 0, 0.2537], ["Ag", "4j", 0.5, 0, 0.0953], ["Ga", "4i", 0, 0, 0.4522], ["Ga", "4j", 0.5, 0, 0.1919]], "relaxed_in": "r²SCAN", "before_relaxation": {"source": "a calculated one from the Alexandria database", "space_group": "Immm", "cell": {"a": 3.962, "b": 4.629, "c": 27.737}, "sites": [["La", "2a", 0, 0, 0], ["La", "4j", 0.5, 0, 0.3543], ["Ag", "4i", 0, 0, 0.2555], ["Ag", "4j", 0.5, 0, 0.0946], ["Ga", "4i", 0, 0, 0.4524], ["Ga", "4j", 0.5, 0, 0.1904]]}}, "notes_on_the_results": {"notes": ["No lower state came from starting with parallel or opposed spins."]}, "run_times": {"relaxation_and_ground_state": ["The learned potential PET-MAD, first guess at the structure, which DFT may not use (11 atoms): 13 s on 4 vCPUs (AMD EPYC).", "r²SCAN single point, 8 runs (11 atoms): from 12 s (144 k-points, light settings) to 38 s (144 k-points, spin-polarised, light settings) on 4 vCPUs, summing to 3.3 min.", "r²SCAN single point, 5 runs: from 10 s (11 atoms, 432 k-points) to 43 s (22 atoms, 120 k-points, spin-polarised, light settings) on 16 vCPUs (AMD EPYC), summing to 2.3 min.", "r²SCAN relaxation, 2 runs (11 atoms): 15 s (432 k-points, 5 steps) and 23 s (144 k-points, 8 steps) on 16 vCPUs (AMD EPYC).", "r²SCAN single point with band energies (11 atoms, 200 k-points, bands at 171 k-points): 20 s on 16 vCPUs (AMD EPYC).", "Together these used 66 vCPU-minutes."]}}